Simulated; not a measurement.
{"reaction": "Si(GeH3)(OMe)3 → Si(OMe)3 + GeH3", "what": "Loss of GeH3 from (germyl)trimethoxysilane as a radical, in the gas", "ligands": {"GeH3": "germyl", "OMe": "methoxo"}, "about": "Each species is calculated as one uncharged molecule in vacuum, in its lowest form found, whatever its form in a real solid, liquid or vapour. Molecules are chosen to fill series, and some have never been made.", "series": ["Loss of X from Si(OMe)3X as a radical, in the gas", "Loss of GeH3 from Si(GeH3)Z3 as a radical, in the gas"], "method": {"program": "The DFT code, in Gaussian basis sets, with all electrons and scalar relativity (X2C).", "structures": "Shapes, conformers and spins were searched with the learned potential OrbMol-v2. The lowest few of each spin were then relaxed in PBE0-D3(BJ), which also gave the harmonic vibrations. That used x2c-TZVPPall on C and H, and the energies' basis on other atoms.", "energies": "Single points on those structures, each with a search for lower electronic states, in x2c-TZVPPall (quadruple zeta from K on) with added diffuse functions, and with no counterpoise correction. Open shells are unrestricted, and so is a singlet where that lowers it. Each species has the spin that is lowest in ωB97M-V, which is the main method. ωB97M(2) is a double hybrid.", "CCSD(T)": "On restricted Hartree–Fock orbitals, in x2c-TZVPPall, plus MP2's change on going to x2c-QZVPPall with added diffuse functions. Hf to Hg instead have cc-pwCVTZ-PP and cc-pwCVQZ-PP, with core potentials. The valence is correlated, with any shells just under it, and the rest is frozen. It isn't extrapolated to a complete basis.", "thermal_terms": "An ideal gas at 1 bar, of rigid rotors with PBE0-D3(BJ)'s unscaled harmonic vibrations. The entropy of modes under about 100 cm⁻¹ is damped by Grimme's formula. Only one conformer counts, so entropies and free energies of floppy molecules are rough. All the methods share these terms, and the spin–orbit shift.", "charges_and_bond_orders": "Intrinsic charges and spin populations come from the DFT code's own form of intrinsic atomic orbitals, and bond orders are Wiberg–Mayer indices in similar orbitals.", "spin_orbit_coupling": "Only degenerate radicals' first-order lowering is counted, from their PBE0 orbitals, or for a free atom from the DFT code's built-in PBE atom."}, "check_against_measurements": "On 36 measured main-group bond enthalpies (nearly all to H, halogens or alkyls, and none of them to Ga or In), ωB97M-V is off by a mean of 10 kJ/mol (3.1%), and passes the marks that were set beforehand. Its changes between like molecules are 18% off, and 40 of the 40 clear ones have the right sign. The other methods' mean errors are PBE0-D3(BJ) 4.7% on 39, r²SCAN-D4 5.4% on 39, ωB97M(2) 3.3%, CCSD(T) 3.3% on 38. Cases that the two ωB97M functionals were probably fitted to don't count for those.", "check_of_the_search": "Of 139 random reactions that were searched again, with 2.5 times the effort and other random starts, 0 of 263 species and 2 of 32 saddles came out over 4 kJ/mol lower. The largest fall in a barrier was 41 kJ/mol (13%). The reaction enthalpies moved by a mean of 0.1 kJ/mol (0.04%). That leaves out 1 whose repeat hadn't ended.", "products_less_reactants": {"enthalpy_at_298_K_kJ_per_mol": {"ωB97M-V": 323.3, "PBE0-D3(BJ)": 311.8, "r²SCAN-D4": 298.8, "ωB97M(2)": 325.3, "CCSD(T)": 325.7}, "agreement": "The 5 values agree on its sign. They span 27 kJ/mol, or 8% of ωB97M-V's.", "its_parts_kJ_per_mol": {"ωB97M-V electronic energy": 332.5, "spin–orbit shift": 0.0, "PBE0-D3(BJ) zero-point energy": -11.2, "heating to 298 K": 2.0}, "PBE0-D3(BJ)_entropy_at_298_K_J_per_mol_K": 159, "ωB97M-V_Gibbs_energy_at_1_bar_kJ_per_mol": {"298 K": 276, "500 K": 242, "700 K": 209}, "D3(BJ)_dispersion's_part_of_PBE0's_value_kJ_per_mol": 12.3}, "the_broken_bond_in_PBE0-D3(BJ)": {"ligand": "GeH3", "distances_Å": {"Si–Ge": 2.366}, "bond_order": 0.87, "relaxed_force_constant_N_per_m": 166, "ligand's_intrinsic_charge_e": -0.12, "ligand's_Bader_charge_e": -0.17, "electronic_energy_to_part_the_unrelaxed_fragments_kJ_per_mol": 326, "their_relaxation_afterwards_kJ_per_mol": {"the rest": -3, "the ligand": -3}}, "ceilings_on_the_rate": {"method": "A rough ceiling, as no path was searched: the equilibrium constant, times the rate at which the two products would rejoin if every collision of hard spheres 5 Å across did so, and at most kT/h. A barrier to rejoining, a change of spin or the need to line up makes the real rate lower, perhaps by powers of ten. It's the forward rate alone, in the high-pressure limit, so a small molecule at a reactor's pressure can be far slower, and a surface far faster. The rates aren't checked against measurements, and an error of 10 kJ/mol changes one 8-fold at 300 °C. The methods share their entropies, whose error can be tenfold too, and isn't in the spread.", "200 °C": {"log10_of_the_rate_per_s": {"ωB97M-V": -17.5, "PBE0-D3(BJ)": -16.2, "r²SCAN-D4": -14.8, "ωB97M(2)": -17.7, "CCSD(T)": -17.8}, "spread_across_methods_in_powers_of_ten": 3.0, "in_ωB97M-V": {"set_by": "the products' parting", "ΔH_kJ_per_mol": 322, "log10_of_the_prefactor_of_exp(−ΔH/RT)_per_s": 18.0}}, "300 °C": {"log10_of_the_rate_per_s": {"ωB97M-V": -11.3, "PBE0-D3(BJ)": -10.2, "r²SCAN-D4": -9.0, "ωB97M(2)": -11.5, "CCSD(T)": -11.5}, "spread_across_methods_in_powers_of_ten": 2.5, "in_ωB97M-V": {"set_by": "the products' parting", "ΔH_kJ_per_mol": 320, "log10_of_the_prefactor_of_exp(−ΔH/RT)_per_s": 17.9}}, "400 °C": {"log10_of_the_rate_per_s": {"ωB97M-V": -6.9, "PBE0-D3(BJ)": -6.0, "r²SCAN-D4": -5.0, "ωB97M(2)": -7.1, "CCSD(T)": -7.1}, "spread_across_methods_in_powers_of_ten": 2.1, "in_ωB97M-V": {"set_by": "the products' parting", "ΔH_kJ_per_mol": 319, "log10_of_the_prefactor_of_exp(−ΔH/RT)_per_s": 17.8}}}, "species": [{"species": "Si(GeH3)(OMe)3", "name": "(germyl)trimethoxysilane", "formula": "C3H12GeO3Si", "spin": "singlet", "starts_relaxed": {"by the learned potential": 32, "by DFT, until clearly higher": 3}, "in_PBE0-D3(BJ)": {"bonds_to_the_centre": [{"ligand": "GeH3", "count": 1, "distances_Å": {"Si–Ge": 2.366}, "bond_order": 0.87, "relaxed_force_constant_N_per_m": 166, "ligand's_intrinsic_charge_e": -0.12}, {"ligand": "OMe", "count": 2, "distances_Å": {"Si–O": 1.628}, "bond_order": 0.8, "relaxed_force_constant_N_per_m": 481, "ligand's_intrinsic_charge_e": -0.45}, {"ligand": "OMe", "count": 1, "distances_Å": {"Si–O": 1.64}, "bond_order": 0.76, "relaxed_force_constant_N_per_m": 452, "ligand's_intrinsic_charge_e": -0.46}], "angles_degrees": {"Ge–Si–O": [106, 112, 113], "O–Si–O": [105, 108, 113]}, "centre's_charge_e": {"intrinsic": 1.47, "Bader": 2.64}, "dipole_moment_D": 1.54, "highest_filled_level_eV": -7.64, "orbital_gap_eV": 7.38, "zero_point_energy_kJ_per_mol": 399.4, "entropy_at_298_K_J_per_mol_K": 497, "strongest_harmonic_infrared_bands_[cm⁻¹,km/mol]": [[715, 216], [1139, 581], [1213, 263], [2131, 209], [3024, 115]], "atoms_Å": "Si 0.000 0.000 0.000; Ge 0.531 -0.865 -2.137; H 0.490 0.217 -3.218; H 1.923 -1.493 -2.150; H -0.477 -1.945 -2.541; C 1.371 1.602 1.667; O 1.242 0.969 0.409; H 1.505 0.864 2.462; H 0.493 2.211 1.899; H 2.247 2.249 1.631; C -1.737 1.878 -0.847; O -1.437 0.789 -0.005; H -2.767 2.180 -0.660; H -1.641 1.609 -1.904; H -1.080 2.730 -0.647; C -1.247 -2.027 1.261; O -0.142 -1.157 1.139; H -1.070 -2.680 2.115; H -1.365 -2.649 0.368; H -2.172 -1.468 1.423"}}, {"species": "Si(OMe)3", "name": "trimethoxosilicon", "formula": "C3H9O3Si", "spin": "doublet", "⟨S²⟩_in_ωB97M-V": 0.751, "starts_relaxed": {"by the learned potential": 32, "by DFT, until clearly higher": 2}, "in_PBE0-D3(BJ)": {"bonds_to_the_centre": [{"ligand": "OMe", "count": 3, "distances_Å": {"Si–O": 1.635}, "bond_order": 0.82, "relaxed_force_constant_N_per_m": 456, "ligand's_intrinsic_charge_e": -0.45}], "angles_degrees": {"O–Si–O": [108]}, "centre's_charge_e": {"intrinsic": 1.34, "Bader": 2.45}, "centre's_intrinsic_spin_population": 0.73, "dipole_moment_D": 0.55, "highest_filled_level_eV": -5.62, "orbital_gap_eV": 3.81, "zero_point_energy_kJ_per_mol": 335.6, "entropy_at_298_K_J_per_mol_K": 427, "strongest_harmonic_infrared_bands_[cm⁻¹,km/mol]": [[823, 181], [1141, 726], [1209, 246], [3029, 204], [3098, 80]], "atoms_Å": "Si 0.000 0.000 0.000; C 1.445 -1.307 1.879; O 1.193 -0.985 0.527; H 1.682 -0.411 2.458; H 2.299 -1.983 1.908; H 0.588 -1.808 2.337; C 0.248 -0.805 -2.572; O 0.193 0.224 -1.608; H 0.373 -0.341 -3.551; H 1.093 -1.473 -2.386; H -0.674 -1.394 -2.581; C -0.594 2.602 0.453; O 0.165 1.447 0.743; H -0.453 2.915 -0.584; H -1.661 2.433 0.629; H -0.255 3.400 1.113"}}, {"species": "GeH3", "name": "germyl radical", "formula": "H3Ge", "smiles": "[GeH3]", "spin": "doublet", "⟨S²⟩_in_ωB97M-V": 0.751}], "run_times": ["search over shapes, conformers and spins, with the learned potential OrbMol-v2, 3 runs (4 to 20 atoms): 14 to 156 s each on 4 vCPUs (AMD EPYC).", "PBE0-D3(BJ) relaxations and vibrations, in the DFT code, 2 runs (16 to 20 atoms): 60 to 390 s each on 8 vCPUs (AMD EPYC).", "single points in four functionals, with PBE0's charges and bond orders, in the DFT code, 2 runs (16 to 20 atoms): 38 to 113 s each on 8 vCPUs (AMD EPYC).", "PBE0-D3(BJ) relaxations and vibrations, in the DFT code (4 atoms): 54 s on 4 vCPUs (AMD EPYC).", "single points in four functionals, with PBE0's charges and bond orders, in the DFT code (4 atoms): 15 s on 4 vCPUs (AMD EPYC).", "CCSD(T) in a triple-zeta basis, and MP2 in a quadruple-zeta one, in the DFT code (20 atoms): 504 s on 32 vCPUs (Intel Xeon).", "CCSD(T) in a triple-zeta basis, and MP2 in a quadruple-zeta one, in the DFT code (16 atoms): 532 s on 16 vCPUs (AMD EPYC).", "CCSD(T) in a triple-zeta basis, and MP2 in a quadruple-zeta one, in the DFT code (4 atoms): 16 s on 4 vCPUs (AMD EPYC).", "PBE0-D3(BJ) single points of the two unrelaxed fragments, in the DFT code (16 atoms): 10 s on 4 vCPUs (AMD EPYC)."]}